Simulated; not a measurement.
{"formula": "Tl2SiSe3", "space_group": "P-1", "property": "infrared spectrum", "method": {"name": "r²SCAN+rVV10, from the harmonic vibrations at Γ and the Born charges, with the response to a field in r²SCAN", "program": "dft", "known_error": "In our tests of r²SCAN on 200 measured infrared and Raman lines of 41 crystals, half of the frequencies were within 1.6% and nine in ten within 7%, soft ones worst, but no intensity was compared with a measurement."}, "notes": ["By symmetry, the optical modes are 18Ag, seen in Raman spectra alone; and 15Au, seen in infrared spectra alone.", "Only a few kinds of bond are examined in naming a mode's motion, so it may also stretch others.", "The lines are at their harmonic, transverse frequencies. Stability away from Γ wasn't calculated. Intensities are areas, averaged over directions and for a mole of the formula as it's written. A relative one has the largest as 100, and is null where symmetry forbids the line. Only the main shares of the kinetic energy are given.", "The values leave out spin–orbit coupling.", "The remaining notes are on the crystal's structure and ground state.", "The gap in r²SCAN+rVV10 is typically 20 to 30% too narrow, by our tests."], "structure": {"cell": {"a": 6.802, "b": 6.878, "c": 8.693, "alpha": 111.47, "beta": 91.04, "gamma": 112.92}, "sites": [["Tl", "2i", 0.0598, 0.3888, 0.1686], ["Tl", "2i", 0.3216, 0.2461, 0.6048], ["Si", "2i", 0.4537, 0.0681, 0.1814], ["Se", "2i", 0.1145, 0.984, 0.2299], ["Se", "2i", 0.2849, 0.7407, 0.59], ["Se", "2i", 0.4733, 0.7358, 0.9947]], "relaxed_in": "r²SCAN+rVV10", "starting_structure": "a calculated one from the Materials Project"}, "values": {"infrared_active_lines": 15, "strongest_line_cm-1": 388, "its_intensity_km_per_mol": 550, "total_intensity_km_per_mol": 1394, "highest_polar_longitudinal_frequency_cm-1": 468, "lines": [{"frequency_cm-1": 27, "symmetry": "Ag", "relative_intensity": null, "raman_active": true, "kinetic_energy": "Tl 86%"}, {"frequency_cm-1": 28, "symmetry": "Au", "relative_intensity": 0, "raman_active": false, "kinetic_energy": "Tl 91%"}, {"frequency_cm-1": 31, "symmetry": "Ag", "relative_intensity": null, "raman_active": true, "kinetic_energy": "Tl 88%"}, {"frequency_cm-1": 34, "symmetry": "Ag", "relative_intensity": null, "raman_active": true, "kinetic_energy": "Tl 89%"}, {"frequency_cm-1": 38, "symmetry": "Ag", "relative_intensity": null, "raman_active": true, "kinetic_energy": "Tl 82%, Se 17%"}, {"frequency_cm-1": 40, "symmetry": "Au", "relative_intensity": 7, "raman_active": false, "kinetic_energy": "Tl 71%, Se 26%"}, {"frequency_cm-1": 41, "symmetry": "Ag", "relative_intensity": null, "raman_active": true, "kinetic_energy": "Tl 76%, Se 24%"}, {"frequency_cm-1": 41, "symmetry": "Au", "relative_intensity": 2, "raman_active": false, "kinetic_energy": "Tl 75%, Se 23%"}, {"frequency_cm-1": 43, "symmetry": "Au", "relative_intensity": 14, "raman_active": false, "kinetic_energy": "Tl 57%, Se 39%"}, {"frequency_cm-1": 47, "symmetry": "Ag", "relative_intensity": null, "raman_active": true, "kinetic_energy": "Se 63%, Tl 35%", "motion": "turns Si₂Se₆ groups"}, {"frequency_cm-1": 49, "symmetry": "Ag", "relative_intensity": null, "raman_active": true, "kinetic_energy": "Tl 87%"}, {"frequency_cm-1": 57, "symmetry": "Au", "relative_intensity": 8, "raman_active": false, "kinetic_energy": "Se 52%, Tl 45%"}, {"frequency_cm-1": 64, "symmetry": "Ag", "relative_intensity": null, "raman_active": true, "kinetic_energy": "Se 69%, Tl 28%", "motion": "turns Si₂Se₆ groups"}, {"frequency_cm-1": 71, "symmetry": "Au", "relative_intensity": 11, "raman_active": false, "kinetic_energy": "Se 64%, Tl 33%"}, {"frequency_cm-1": 73, "symmetry": "Au", "relative_intensity": 7, "raman_active": false, "kinetic_energy": "Se 68%, Tl 29%"}, {"frequency_cm-1": 81, "symmetry": "Ag", "relative_intensity": null, "raman_active": true, "kinetic_energy": "Se 80%", "motion": "turns Si₂Se₆ groups"}, {"frequency_cm-1": 81, "symmetry": "Au", "relative_intensity": 9, "raman_active": false, "kinetic_energy": "Se 83%, Tl 15%", "motion": "bends Si₂Se₆ groups"}, {"frequency_cm-1": 93, "symmetry": "Ag", "relative_intensity": null, "raman_active": true, "kinetic_energy": "Se 96%", "motion": "bends Si₂Se₆ groups"}, {"frequency_cm-1": 109, "symmetry": "Au", "relative_intensity": 5, "raman_active": false, "kinetic_energy": "Se 92%", "motion": "bends Si₂Se₆ groups"}, {"frequency_cm-1": 110, "symmetry": "Ag", "relative_intensity": null, "raman_active": true, "kinetic_energy": "Se 92%", "motion": "bends Si₂Se₆ groups"}, {"frequency_cm-1": 125, "symmetry": "Ag", "relative_intensity": null, "raman_active": true, "kinetic_energy": "Se 87%", "motion": "bends Si₂Se₆ groups"}, {"frequency_cm-1": 132, "symmetry": "Au", "relative_intensity": 12, "raman_active": false, "kinetic_energy": "Se 94%", "motion": "bends Si₂Se₆ groups"}, {"frequency_cm-1": 138, "symmetry": "Ag", "relative_intensity": null, "raman_active": true, "kinetic_energy": "Se 88%", "motion": "bends Si₂Se₆ groups"}, {"frequency_cm-1": 142, "symmetry": "Au", "relative_intensity": 3, "raman_active": false, "kinetic_energy": "Se 93%", "motion": "bends Si₂Se₆ groups"}, {"frequency_cm-1": 167, "symmetry": "Ag", "relative_intensity": null, "raman_active": true, "kinetic_energy": "Se 89%", "motion": "bends Si₂Se₆ groups"}, {"frequency_cm-1": 217, "symmetry": "Au", "relative_intensity": 0, "raman_active": false, "kinetic_energy": "Se 98%", "motion": "stretches Si–Se"}, {"frequency_cm-1": 232, "symmetry": "Ag", "relative_intensity": null, "raman_active": true, "kinetic_energy": "Se 100%", "motion": "stretches Si–Se symmetrically"}, {"frequency_cm-1": 313, "symmetry": "Ag", "relative_intensity": null, "raman_active": true, "kinetic_energy": "Si 84%, Se 16%", "motion": "stretches Si–Se antisymmetrically"}, {"frequency_cm-1": 388, "symmetry": "Au", "relative_intensity": 100, "raman_active": false, "kinetic_energy": "Si 82%, Se 17%", "motion": "stretches Si–Se"}, {"frequency_cm-1": 411, "symmetry": "Au", "relative_intensity": 14, "raman_active": false, "kinetic_energy": "Si 82%, Se 18%", "motion": "stretches Si–Se"}, {"frequency_cm-1": 442, "symmetry": "Ag", "relative_intensity": null, "raman_active": true, "kinetic_energy": "Si 84%, Se 16%", "motion": "stretches Si–Se"}, {"frequency_cm-1": 452, "symmetry": "Au", "relative_intensity": 61, "raman_active": false, "kinetic_energy": "Si 83%, Se 17%", "motion": "stretches Si–Se antisymmetrically"}, {"frequency_cm-1": 456, "symmetry": "Ag", "relative_intensity": null, "raman_active": true, "kinetic_energy": "Si 86%", "motion": "stretches Si–Se"}]}, "ground_state": {"method": "r²SCAN+rVV10", "program": "dft", "energy_above_hull_meV_per_atom": 0, "magnetic_order": "none"}, "notes_on_the_results": {"notes": ["The Born charges, as means over directions and each element's atoms, are 2.07 for Tl, 2.39 for Si and −2.18 for Se. A line's dipole needn't follow from the mean Born charges, since their principal values run from 1.45 to 2.62 for Tl, from 1.08 to 3.46 for Si and from −2.92 to −1.12 for Se."]}, "run_times": {"this_property": ["r²SCAN+rVV10 finite-difference Γ-point phonons with their ground state (12 atoms, 48 k-points): 2.6 min on 16 vCPUs (AMD EPYC 9R14).", "r²SCAN DFPT permittivity and Born charges with their ground state (12 atoms, 48 k-points, further k-points of its own for the field's response): 3.3 min on 4 vCPUs (Intel Xeon 6975P-C).", "Together these used 55 vCPU-minutes."]}}